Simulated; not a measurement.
{"formula": "Ca2FeAlPO3", "space_group": "P4/nmm", "property": "relaxed structure and formation energy", "method": {"name": "r²SCAN", "program": "dft", "known_error": "On oxides and halides in our tests, it missed measured formation enthalpies by 0.07 eV per atom and volumes by 1% on average. Its competing phases and elements may have used any of our builds. Put on one zero, their energies agreed within 0.13 meV per atom in nine of ten, but about one magnetic run in fifty ended in another state."}, "notes": ["A learned potential took the relaxation's first steps, and DFT finished it. No distortion of lower symmetry was looked for, except any that an order of spins or orbitals brings, so the crystal may be unstable against one.", "The hull is built from a list of measured and predicted phases of these elements, in the same method. Most of those were relaxed by a learned potential and then loosely by DFT, which in a few left the potential's cell as it was.", "In our tests the cohesive energies of 22 transition metals missed by 0.4 eV per atom on average, and a compound carries its elements' errors in proportion.", "A label such as Ca1 counts that element's sites, in the structure's order.", "Our list of phases has no other structure of this formula, so none was compared.", "In square sheets of Fe in tetrahedra, r²SCAN gives moments that are too large, and often a gap. Real crystals with such sheets are mostly metals, with smaller moments or, as in FeSe and LiFeAs, no magnetic order.", "r²SCAN can give a metal moments that are too large, or that the real one lacks, and can choose the wrong order."], "caution": "Some of these results are doubtful; see the notes after them.", "structure": {"origin_choice": 2, "cell": {"a": 3.694, "c": 15.001}, "sites": [["Ca", "2c", 0.25, 0.25, 0.1929], ["Ca", "2c", 0.25, 0.25, 0.4169], ["Fe", "2a", 0.75, 0.25, 0], ["Al", "2c", 0.25, 0.25, 0.6869], ["P", "2c", 0.25, 0.25, 0.9121], ["O", "2c", 0.25, 0.25, 0.5673], ["O", "4f", 0.75, 0.25, 0.2918]], "relaxed_in": "r²SCAN", "before_relaxation": {"source": "a calculated one from the Materials Cloud three-dimensional crystals database, as copied in the data set Massive Atomic Diversity", "space_group": "P4/nmm", "origin_choice": 2, "cell": {"a": 3.676, "c": 14.654}, "sites": [["Ca", "2c", 0.25, 0.25, 0.1876], ["Ca", "2c", 0.25, 0.25, 0.4156], ["Fe", "2a", 0.75, 0.25, 0], ["Al", "2c", 0.25, 0.25, 0.6914], ["P", "2c", 0.25, 0.25, 0.9196], ["O", "2c", 0.25, 0.25, 0.5681], ["O", "4f", 0.75, 0.25, 0.2872]]}}, "values": {"formation_energy_eV_per_atom": -2.516, "energy_above_hull_meV_per_atom": 0, "cohesive_energy_eV_per_atom": 5.56, "band_gap_eV": 0.0, "states_at_fermi_level_per_eV_per_atom": 0.016, "unenhanced_sommerfeld_coefficient_mJ_per_K2_per_mol_of_atoms": 0.04, "density_g_per_cm3": 3.92, "volume_Å3_per_atom": 12.8, "magnetic_order": "antiferromagnetic", "kind_of_order_is_decided_in_this_method": true, "net_moment_μB_per_formula_unit": 0.0, "dimensions_of_bonding": 3, "is_polar": false, "nearest_neighbours_Å": {"Al–O": 1.79, "Ca–O": 2.26, "Fe–P": 2.27}, "neighbours": {"Ca1": "4 O at 2.37 Å and 4 P at 3.05 Å [CaO₄P₄ square antiprism]", "Ca2": "9 O (1 at 2.26, 4 at 2.62 and 4 at 2.63 Å)", "Fe": "4 P at 2.27 Å and 4 Fe at 2.61 Å [FeP₄ tetrahedron]", "Al": "5 O (1 at 1.79 and 4 at 1.87 Å) [AlO₅ square pyramid]", "P": "4 Fe at 2.27 Å and 4 Ca at 3.05 Å", "O1": "1 Al at 1.79 Å and 5 Ca (1 at 2.26 and 4 at 2.62 Å)", "O2": "2 Al at 1.87 Å (160° apart) and 4 Ca (2 at 2.37 and 2 at 2.63 Å)"}, "shortest_distances_of_other_pairs_Å": {"Ca–Al": 3.04, "Ca–Ca": 3.36, "Ca–Fe": 3.43, "Al–Al": 3.69}, "lowest_mixture_of_other_formulas": [{"formula": "Ca2Al2O5", "space_group": "Ima2", "share_of_atoms": 0.562, "formation_energy_eV_per_atom": -3.308, "structure_is_from": "the Materials Project"}, {"formula": "CaFe2P2", "space_group": "I4/mmm", "share_of_atoms": 0.312, "formation_energy_eV_per_atom": -0.757, "structure_is_from": "the Materials Project"}, {"formula": "CaO", "space_group": "Fm-3m", "share_of_atoms": 0.125, "formation_energy_eV_per_atom": -3.219, "structure_is_from": "the Materials Project"}], "energy_above_that_mixture_meV_per_atom": -17}, "notes_on_the_results": {"notes": ["The states at the Fermi level are averaged over about 0.1 eV. The mesh of k-points doesn't resolve so few, so they and the Sommerfeld coefficient are only rough.", "Through its 4 P and 4 O, Ca1 shares faces with 5 Ca, edges with 4 Fe and 4 Al, and corners with 8 Ca and 8 Fe. Through its 9 O, Ca2 shares faces with 5 Ca and 4 Al, edges with 4 Ca, and corners with 8 Ca and 1 Al. Through its 4 P, Fe shares edges with 4 Ca and 4 Fe, and corners with 8 Ca and 4 Fe (Fe–P–Fe 109°). Through its 5 O, Al shares faces with 4 Ca, edges with 4 Ca, and corners with 1 Ca and 4 Al (Al–O–Al 160°).", "The formation energy is relative to fcc Ca, ferromagnetic bcc Fe, fcc Al, black P (measured enthalpies usually start from red P or else from white P, which lies higher) and O₂ molecules.", "In its magnetic order, a distortion strains the crystal by up to 0.3%, which is averaged out in the structure that is given.", "Any gap is under 0.05 eV, as the valence and conduction bands touch or nearly do. They are at most 0.03 eV apart."]}, "run_times": {"relaxation_and_ground_state": ["r²SCAN single point, 5 runs (16 atoms): from 12 s (50 k-points, spin-polarised) to 29 s (196 k-points, spin-polarised, light settings) on 4 vCPUs (AMD EPYC), summing to 96 s.", "r²SCAN single point, 24 runs (spin-polarised): from 9 s (16 atoms, 256 k-points, light settings) to 35 s (64 atoms, 64 k-points, light settings) on 16 vCPUs (AMD EPYC), summing to 7.0 min.", "r²SCAN relaxation, 6 runs (spin-polarised): from 16 s (16 atoms, 196 k-points, 5 steps) to 39 s (32 atoms, 100 k-points, 7 steps) on 16 vCPUs (AMD EPYC), summing to 2.9 min.", "r²SCAN single point (16 atoms, 196 k-points, spin-polarised, light settings): 36 s on 4 vCPUs (AMD EPYC).", "r²SCAN single point (32 atoms, 98 k-points, spin-polarised, light settings): 20 s on 16 vCPUs (AMD EPYC).", "r²SCAN single point with band energies, 4 runs (32 atoms, 96 k-points, spin-polarised): from 17 s (bands at 5 k-points) to 44 s (bands at 72 k-points) on 16 vCPUs (AMD EPYC), summing to 2.0 min.", "Together these used 3.4 vCPU-hours."]}}